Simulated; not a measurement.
{"formula": "Mg2Ir5AlB2", "space_group": "P4/mbm", "property": "surface energy and work function", "of": {"face": "(2 1 0)", "terminations": ["Mg, with IrAl (out of Ir3Al) at 0.12 Å and Mg at 0.87 Å beneath it as cut", "Mg, with 2 Ir (out of Ir3Al) at 0.12 Å and Mg at 0.87 Å beneath it as cut"]}, "method": {"name": "r²SCAN on a slab", "program": "dft", "known_error": "In our r²SCAN tests, work functions were 0.2 eV too low on average and up to 0.7 (37 faces of 16 crystals), and five elements' mean surface energies within 21% of measurement; compounds' are untested."}, "notes": ["The surface stress is rough: in our test on one face of a metal, it went from 0.8 to 1.9 N/m with the mesh and the thickness.", "The cut isn't flat, but goes round some atoms.", "The cut breaks 22.8 Mg–Ir (2.76 to 2.93 Å), 13.1 Ir–Al (2.57 Å), 13.1 Ir–Ir (2.77 to 3.00 Å), 6.5 Mg–B (2.62 to 2.88 Å) and 3.3 Ir–B (2.22 Å) bonds per nm², for the two new faces together.", "The slab's two sides differ, so its energy and stress are their means, and any pair of numbers is in the order of the terminations.", "The slab is bare and stoichiometric. A learned potential (PET-OMat) chose its cut and starting positions, from which r²SCAN relaxed it, with its middle held. A reconstruction may have been missed, and no other thickness was tried.", "The values leave out spin–orbit coupling."], "caution": "Some of these results are doubtful; see the notes after them.", "values": {"mean_surface_energy_J_per_m2": 2.32, "work_function_eV": [4.38, 4.61], "mean_tensile_surface_stress_averaged_over_directions_N_per_m": 2.3, "outer_atoms_move_out_from_slab_middle_A": [{"Mg": -0.09}, {"Mg": -0.18}]}, "structure": {"cell": {"a": 9.387, "c": 2.919}, "sites": [["Mg", "4g", 0.1766, 0.6766, 0], ["Ir", "2c", 0, 0.5, 0.5], ["Ir", "8j", 0.0712, 0.2141, 0.5], ["Al", "2a", 0, 0, 0], ["B", "4g", 0.3741, 0.8741, 0]], "relaxed_in": "r²SCAN", "starting_structure": "a calculated one from the Materials Project", "slab": {"atoms": 60, "thickness_A": 12.6, "surface_cell": {"a": 2.92, "b": 20.99, "gamma": 90.0}}}, "ground_state": {"method": "r²SCAN", "program": "dft", "energy_above_hull_meV_per_atom": 0, "magnetic_order": "none"}, "notes_on_the_results": {"notes": ["The final run, on a finer mesh than the relaxation's, leaves forces of up to 0.18 eV/Å, so the moves are rough.", "Another cut of this face gives 2.28 J/m², as the mean of its two sides."]}, "run_times": {"this_property": ["The learned potential PET-OMat, first guess at the structure, which DFT may not use (20 atoms): 7 s on 4 vCPUs (Intel Xeon).", "The learned potential PET-OMat, screening and relaxations of candidate slabs, 3 runs (at most 112 atoms): from 45 s (1 face) to 2.4 min (9 faces) on 16 vCPUs, summing to 4.2 min.", "r²SCAN relaxation in a fixed cell, 3 runs (cell with vacuum): from 53 s (40 atoms, 52 k-points, 5 steps) to 4.2 min (60 atoms, 26 k-points, 8 steps) on 16 vCPUs, summing to 9.0 min.", "r²SCAN single point, 3 runs (cell with vacuum): from 77 s to 2.7 min (both of those: 60 atoms, 57 k-points) on 16 vCPUs, summing to 6.5 min.", "r²SCAN single point, 5 runs: from 80 s (20 atoms, 950 k-points) to 5.0 min (40 atoms, 95 k-points, cell with vacuum) on 4 vCPUs, summing to 15 min.", "r²SCAN relaxation in a fixed cell, 2 runs (40 atoms, 39 k-points, cell with vacuum): 3.0 min (6 steps) and 7.0 min (7 steps) on 4 vCPUs (Intel Xeon 6975P-C).", "Together these used 6.9 vCPU-hours.", "These runs were for 5 cuts of its faces together."]}}